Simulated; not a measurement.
{"formula": "VAl3", "space_group": "I4/mmm", "property": "relaxed structure and ground state", "method": {"name": "r²SCAN", "program": "VASP 6.6.1", "in_general": "The crystal is relaxed with density functional theory in VASP, a plane-wave PAW code, using r²SCAN, a meta-GGA functional, with spin. DFT starts from a learned potential's guess (PET-MAD or PET-OMat) where that lies near the starting structure, and from the starting structure too where the guess goes far. A few collinear magnetic orders are tried wherever a moment survives, and the relaxation keeps the starting symmetry unless such an order lowers it. All this is at 0 K, for perfectly ordered crystals, without zero-point energy, spin–orbit coupling, a Hubbard U or long-range dispersion forces. VASP gives the energies, forces and stresses, and our own optimiser moves the atoms and the cell, with the stress corrected for the finite cutoff."}, "values": {"volume_Å3_per_atom": 14.41, "density_g_per_cm3": 3.8, "formation_energy_eV_per_atom": -0.338, "cohesive_energy_eV_per_atom": 4.2, "band_gap_eV": 0.0, "magnetic_order": "none"}, "structure": {"cell": {"a": 3.742, "c": 8.234}, "sites": [["V", "2a", 0, 0, 0], ["Al", "2b", 0, 0, 0.5], ["Al", "4d", 0, 0.5, 0.25]], "relaxed_in": "r²SCAN", "starting_structure": "a calculated one from the Materials Project", "before_relaxation": {"space_group": "I4/mmm", "cell": {"a": 3.741, "c": 8.238}, "sites": [["V", "2a", 0, 0, 0], ["Al", "2b", 0, 0, 0.5], ["Al", "4d", 0, 0.5, 0.25]]}}, "notes_on_the_results": {"notes": ["Relaxed VAl₃: space group I4/mmm, 4 atoms in the primitive cell, 14.41 Å³ per atom, 3.80 g/cm³", "Neighbours: V has 12 Al (4 at 2.65 and 8 at 2.78 Å) [cuboctahedron]. Al1 has 4 V at 2.65 Å and 8 Al at 2.78 Å [cuboctahedron]. Al2 has 8 Al (4 at 2.65 and 4 at 2.78 Å) and 4 V at 2.78 Å [cuboctahedron]. The shortest V–V distance is 3.74 Å.", "Formation energy: −0.338 eV per atom, from bcc V (space group Im-3m) and fcc Al (space group Fm-3m).", "Cohesive energy: 4.20 eV per atom, from free atoms. The elements' own are V 4.65, Al 3.60.", "Magnetism: no moments. No lower state came from starting with parallel or opposed spins.", "Band gap (r²SCAN): none, as the valence and conduction bands overlap, by at least 0.12 eV. The density of states at the Fermi level, averaged over about 0.1 eV, is 0.17 per eV per atom."]}, "run_times": {"this_calculation": ["VASP, r²SCAN single point, 11 runs (light settings): from 24 s (4 atoms, 400 k-points) to 5.6 min (8 atoms, 256 k-points, spin-polarised) on 4 vCPUs (AMD EPYC), summing to 15 min.", "The learned potential PET-OMat, finite-difference Hessian to precondition DFT's relaxation, 3 runs (4 atoms): 11 to 13 s each on 4 vCPUs (AMD EPYC), summing to 37 s.", "VASP, r²SCAN relaxation, 2 runs (4 atoms, 2 steps): 46 s (144 k-points) and 59 s (400 k-points) on 4 vCPUs (AMD EPYC).", "VASP, r²SCAN relaxation (4 atoms, 2,025 k-points, 2 steps): 69 s on 16 vCPUs (Intel Xeon).", "VASP, r²SCAN single point with band energies (4 atoms, 864 k-points, bands at 785 k-points): 4.8 min on 4 vCPUs (AMD EPYC).", "Together these used 1.8 vCPU-hours."]}}